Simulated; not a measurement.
{"formula": "CoIrPt2", "space_group": "R3m", "property": "magnetocrystalline anisotropy and orbital moments", "method": {"name": "r²SCAN with spin–orbit coupling, in the projected form, by second variation, summed by tetrahedra", "program": "dft", "known_error": "On 20 ferromagnetic metals in our tests, given their measured structures and orders, it had the measured easy direction for 16 and the anisotropy constant within a factor of two for 10, but another order can reverse its sign. r²SCAN has no unique form for spins that can tilt. On 60 random magnets with small cells, in the DFT code but with smearing, older PAW data and coarser k-meshes, the spin–orbit part in its multicollinear form, which we trust less, differed from the projected form's by a median of 21%, and had the other sign for 6. In the projected form, second variation came within 10% of self-consistent runs for 56 of the 58 of those that had both."}, "notes": ["In the calculated order, spins are parallel out to 8.14 Å, and opposed in all of the Co–Co pairs at 8.99 Å and in half at 9.40 Å. The real crystal's pattern can be another.", "With so heavy an element, second variation can be a third off a self-consistent result.", "The anisotropy is for 0 K, and includes the dipolar energy. We haven't tested the orbital moments against measurements.", "An element's sites are numbered as they come in the structure.", "The remaining notes are on the crystal's structure and ground state.", "r²SCAN puts the magnetic metals Cr, Fe and Co too low in energy beside many of their compounds, so one that has been made can seem unstable, most of all where that element is among its competing phases.", "r²SCAN can give a metal moments that are too large, or that the real one lacks, and can choose the wrong order."], "values": {"anisotropy_constant_MJ_per_m3": 6.93, "anisotropy_energy_meV_per_magnetic_atom": 2.4, "easy_axis": "c", "direction_is_clear_of_the_k_point_error": true, "orbital_moments_μB": {"spins along c": {"Co": 0.129, "Ir": 0.033, "Pt1": 0.01, "Pt2": 0.061}, "spins along a": {"Co": 0.055, "Ir": 0.058, "Pt1": 0.016, "Pt2": 0.075}}}, "structure": {"cell": {"a": 2.714, "c": 26.566}, "sites": [["Co", "3a", 0, 0, 0], ["Ir", "3a", 0, 0, 0.2574], ["Pt", "3a", 0, 0, 0.5027], ["Pt", "3a", 0, 0, 0.7455]], "relaxed_in": "r²SCAN", "starting_structure": "a calculated one from the Alexandria database"}, "ground_state": {"method": "r²SCAN", "program": "dft", "energy_above_hull_meV_per_atom": 111, "magnetic_order": "antiferromagnetic"}, "notes_on_the_results": {"notes": ["Spin–orbit coupling is added to the collinear state by second variation. In r²SCAN the spin moments within atomic spheres are Co ±2.19, Ir ±0.40, Pt2 ±0.31 μB. The magnetic atoms are taken to be those of Co.", "The easy axis is c. Spins at right angles to it, along a, cost 2.44 meV per magnetic atom more, so K = 6.93 MJ/m³, to within about 0.16 from the k-points and how they are summed.", "In meV per magnetic atom, the energy along a less that along c is made of +2.44 from spin–orbit coupling in second variation with smearing, +0.11 from removing the smearing and −0.11 from the dipolar fields between the atoms (without a sample's shape). Half the change in each element's spin–orbit energy is Co +0.12, Ir +1.44, Pt +0.57. That splits what two elements cause together equally between them, and would add up to the first part if second order were exact.", "Orbital moments are means over a site's atoms, projected on orthogonalised (Löwdin) atomic orbitals, in second variation, and positive where parallel to the atom's spin.", "The dipolar part is summed over the spin density of the run without spin–orbit coupling. It leaves out each atom's field on itself, taking an atom to be all the points that lie nearest to it. With touching spheres as the atoms, it would be −0.10 meV per magnetic atom, in place of −0.11.", "In its projected form, r²SCAN sees the spin density only along the direction that is being tested, so a tilt of the spins away from that direction has no exchange field.", "The finest k-mesh has 3,136 points. The directions' energies are summed on it by tetrahedra, which have no smearing but converge more slowly with the k-mesh. The density, the spin and orbital moments and the elements' shares have a Gaussian smearing of 0.1 eV. The PAW data and the cutoff, of 627 eV, are the defaults of the DFT code."]}, "run_times": {"this_property": ["r²SCAN single point (8 atoms, 392 k-points, spin-polarised): 25 s on 4 vCPUs (Intel Xeon).", "NumPy and SciPy, dipolar sum over the spin density: 3 s on 4 vCPUs (Intel Xeon).", "r²SCAN single point with force-theorem magnetic anisotropy, continued from the converged state, 2 runs (8 atoms, 392 k-points, spin-polarised): 75 s and 4.6 min (3,136-point k-mesh for the non-self-consistent bands) on 4 vCPUs (Intel Xeon).", "Together these used 25 vCPU-minutes."]}}